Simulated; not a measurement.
{"series": "A free film of ZrO2 with faces that come from the fluorite cube's {110}, 10 layers of cations thick, at its crystal's own lattice, bare", "what_changes": "the phase and its face", "about": "These values are gathered from the members' own records, and the series may have further members that aren't given here. A pair of members is compared in the methods that have both. The methods disagree on it if two put it in opposite orders, each by more than any stated margin, and it's otherwise too close to tell if one is within that margin. Signs are counted likewise. A percentage is null where the mean size is within the margin. Agreement between methods doesn't show that they're right.", "quantities": [{"quantity": "the mean surface energy of its two faces, in J/m²", "methods_and_checks": ["Single points, in VASP unless another code is named, on r²SCAN+rVV10 structures that the learned potential PET-MAD searched, at 0 K with static nuclei. One-shot HSE06 is HSE06's energy and levels on r²SCAN+rVV10's orbitals, without self-consistency. r²SCAN+rVV10's bare surface energies, as means over Wulff shapes, against 17 measured on oxides, nearly all by calorimetry on powders: 28% off on average (our mark is 25%), and 7 are too large in size; the changes between them are 79% off (mark 50%), and 37 of 49 go the right way. This missed our marks. The measurements disagree too: monoclinic ZrO2 has 3.45 J/m² by its heat of solution (Radha et al., 2009), and 1.93 by that of adsorbing water (Drazin and Castro, 2015). r²SCAN+rVV10's shifts of the outer atoms, against 18 from diffraction on TiO2, Al2O3, MgO and ZnO: 64% off on average (our mark is 40%), and 12 are too large in size; 16 of 18 have the right sign. This missed our marks. A search with twice the effort, from another seed, found a lower form, by over 0.02 J/m², in 0 of 40 bare films that keep their phase. The largest gain was 0.00 J/m², or 0% of their mean surface energy. The records give the forms so found, but a film with no such start may have missed as much."], "members": [{"member": "monoclinic (P2₁/c), (-101)", "r²SCAN+rVV10": 1.653, "r²SCAN": 1.464, "PBEsol": 1.34, "LDA": 1.516, "one-shot HSE06": 1.366}, {"member": "monoclinic (P2₁/c), (011)", "r²SCAN+rVV10": 1.803, "r²SCAN": 1.589, "PBEsol": 1.491, "LDA": 1.691, "one-shot HSE06": 1.487}, {"member": "monoclinic (P2₁/c), (110)", "r²SCAN+rVV10": 1.716, "r²SCAN": 1.495, "PBEsol": 1.375, "LDA": 1.566, "one-shot HSE06": 1.375}, {"member": "polar orthorhombic (Pca2₁), (011)", "note": "A film that we count as having left this phase is 0.49 J/m² lower in r²SCAN+rVV10. Its faces have over 11 μC/cm² of uncancelled charge. Any faces with which it leaves its phase are passed over, so its faces needn't be those that it has at other thicknesses."}, {"member": "polar orthorhombic (Pca2₁), (101)", "note": "It has left its phase, as it was cut, and its middle fits the polar orthorhombic (Pca2₁) crystal."}, {"member": "polar orthorhombic (Pca2₁), (110)", "r²SCAN+rVV10": 1.888, "r²SCAN": 1.656, "PBEsol": 1.529, "LDA": 1.723, "one-shot HSE06": 1.534}, {"member": "tetragonal (P4₂/nmc), (100)", "note": "A film that we count as having left this phase is 0.23 J/m² lower in r²SCAN+rVV10. Any faces with which it leaves its phase are passed over, so its faces needn't be those that it has at other thicknesses.", "r²SCAN+rVV10": 1.857, "r²SCAN": 1.612, "PBEsol": 1.524, "LDA": 1.794, "one-shot HSE06": 1.521}, {"member": "tetragonal (P4₂/nmc), (112)", "note": "A film that we count as having left this phase is 0.12 J/m² lower in r²SCAN+rVV10. Any faces with which it leaves its phase are passed over, so its faces needn't be those that it has at other thicknesses.", "r²SCAN+rVV10": 1.908, "r²SCAN": 1.656, "PBEsol": 1.563, "LDA": 1.833, "one-shot HSE06": 1.534}], "agreement": {"margin": 0.02, "all methods": {"on_each_member's_sign": {"agree": 6, "disagree": 0}, "on_each_pair's_order": {"agree": 11, "disagree": 1, "too_close_to_tell": 3}}, "r²SCAN against r²SCAN+rVV10": {"on_each_member's_sign": {"agree": 6, "disagree": 0}, "on_each_pair's_order": {"agree": 14, "disagree": 0, "too_close_to_tell": 1}, "mean_difference": -0.225, "mean_absolute_difference_as_percent_of_the_mean_size": 12.5, "mean_absolute_difference_in_changes_between_members_as_percent_of_their_mean_size": 22.7}, "PBEsol against r²SCAN+rVV10": {"on_each_member's_sign": {"agree": 6, "disagree": 0}, "on_each_pair's_order": {"agree": 13, "disagree": 0, "too_close_to_tell": 2}, "mean_difference": -0.334, "mean_absolute_difference_as_percent_of_the_mean_size": 18.5, "mean_absolute_difference_in_changes_between_members_as_percent_of_their_mean_size": 18.4}, "LDA against r²SCAN+rVV10": {"on_each_member's_sign": {"agree": 6, "disagree": 0}, "on_each_pair's_order": {"agree": 13, "disagree": 1, "too_close_to_tell": 1}, "mean_difference": -0.117, "mean_absolute_difference_as_percent_of_the_mean_size": 6.5, "mean_absolute_difference_in_changes_between_members_as_percent_of_their_mean_size": 41.2}, "one-shot HSE06 against r²SCAN+rVV10": {"on_each_member's_sign": {"agree": 6, "disagree": 0}, "on_each_pair's_order": {"agree": 11, "disagree": 0, "too_close_to_tell": 4}, "mean_difference": -0.335, "mean_absolute_difference_as_percent_of_the_mean_size": 18.5, "mean_absolute_difference_in_changes_between_members_as_percent_of_their_mean_size": 30.0}}}, {"quantity": "the film's energy over the compound's usual crystal, in meV per cation", "methods_and_checks": ["Single points, in VASP unless another code is named, on r²SCAN+rVV10 structures that the learned potential PET-MAD searched, at 0 K with static nuclei. One-shot HSE06 is HSE06's energy and levels on r²SCAN+rVV10's orbitals, without self-consistency. r²SCAN+rVV10's bare surface energies, as means over Wulff shapes, against 17 measured on oxides, nearly all by calorimetry on powders: 28% off on average (our mark is 25%), and 7 are too large in size; the changes between them are 79% off (mark 50%), and 37 of 49 go the right way. This missed our marks. The measurements disagree too: monoclinic ZrO2 has 3.45 J/m² by its heat of solution (Radha et al., 2009), and 1.93 by that of adsorbing water (Drazin and Castro, 2015). r²SCAN+rVV10's shifts of the outer atoms, against 18 from diffraction on TiO2, Al2O3, MgO and ZnO: 64% off on average (our mark is 40%), and 12 are too large in size; 16 of 18 have the right sign. This missed our marks. A search with twice the effort, from another seed, found a lower form, by over 0.02 J/m², in 0 of 40 bare films that keep their phase. The largest gain was 0.00 J/m², or 0% of their mean surface energy. The records give the forms so found, but a film with no such start may have missed as much."], "members": [{"member": "monoclinic (P2₁/c), (-101)", "r²SCAN+rVV10": 364.9, "r²SCAN": 323.2, "PBEsol": 295.9, "LDA": 334.7, "one-shot HSE06": 301.6}, {"member": "monoclinic (P2₁/c), (011)", "r²SCAN+rVV10": 426.9, "r²SCAN": 376.3, "PBEsol": 353.1, "LDA": 400.5, "one-shot HSE06": 352.1}, {"member": "monoclinic (P2₁/c), (110)", "r²SCAN+rVV10": 412.8, "r²SCAN": 359.6, "PBEsol": 330.7, "LDA": 376.6, "one-shot HSE06": 330.7}, {"member": "polar orthorhombic (Pca2₁), (011)", "note": "A film that we count as having left this phase is 0.49 J/m² lower in r²SCAN+rVV10. Its faces have over 11 μC/cm² of uncancelled charge. Any faces with which it leaves its phase are passed over, so its faces needn't be those that it has at other thicknesses.", "r²SCAN+rVV10": 532.1, "r²SCAN": 487.7, "PBEsol": 465.9, "LDA": 512.7, "one-shot HSE06": 470.0}, {"member": "polar orthorhombic (Pca2₁), (101)", "note": "It has left its phase, as it was cut, and its middle fits the polar orthorhombic (Pca2₁) crystal.", "r²SCAN+rVV10": 476.5, "r²SCAN": 438.6, "PBEsol": 410.1, "LDA": 441.6, "one-shot HSE06": 422.2}, {"member": "polar orthorhombic (Pca2₁), (110)", "r²SCAN+rVV10": 472.8, "r²SCAN": 434.2, "PBEsol": 406.9, "LDA": 439.9, "one-shot HSE06": 418.2}, {"member": "tetragonal (P4₂/nmc), (100)", "note": "A film that we count as having left this phase is 0.23 J/m² lower in r²SCAN+rVV10. Any faces with which it leaves its phase are passed over, so its faces needn't be those that it has at other thicknesses.", "r²SCAN+rVV10": 494.6, "r²SCAN": 456.3, "PBEsol": 434.6, "LDA": 473.7, "one-shot HSE06": 451.9}, {"member": "tetragonal (P4₂/nmc), (112)", "note": "A film that we count as having left this phase is 0.12 J/m² lower in r²SCAN+rVV10. Any faces with which it leaves its phase are passed over, so its faces needn't be those that it has at other thicknesses.", "r²SCAN+rVV10": 501.2, "r²SCAN": 461.9, "PBEsol": 439.6, "LDA": 477.9, "one-shot HSE06": 450.8}], "agreement": {"margin": 3.0, "all methods": {"on_each_member's_sign": {"agree": 8, "disagree": 0}, "on_each_pair's_order": {"agree": 26, "disagree": 0, "too_close_to_tell": 2}}, "r²SCAN against r²SCAN+rVV10": {"on_each_member's_sign": {"agree": 8, "disagree": 0}, "on_each_pair's_order": {"agree": 28, "disagree": 0}, "mean_difference": -43.0, "mean_absolute_difference_as_percent_of_the_mean_size": 9.3, "mean_absolute_difference_in_changes_between_members_as_percent_of_their_mean_size": 10.4}, "PBEsol against r²SCAN+rVV10": {"on_each_member's_sign": {"agree": 8, "disagree": 0}, "on_each_pair's_order": {"agree": 28, "disagree": 0}, "mean_difference": -68.1, "mean_absolute_difference_as_percent_of_the_mean_size": 14.8, "mean_absolute_difference_in_changes_between_members_as_percent_of_their_mean_size": 12.4}, "LDA against r²SCAN+rVV10": {"on_each_member's_sign": {"agree": 8, "disagree": 0}, "on_each_pair's_order": {"agree": 27, "disagree": 0, "too_close_to_tell": 1}, "mean_difference": -28.0, "mean_absolute_difference_as_percent_of_the_mean_size": 6.1, "mean_absolute_difference_in_changes_between_members_as_percent_of_their_mean_size": 12.1}, "one-shot HSE06 against r²SCAN+rVV10": {"on_each_member's_sign": {"agree": 8, "disagree": 0}, "on_each_pair's_order": {"agree": 27, "disagree": 0, "too_close_to_tell": 1}, "mean_difference": -60.5, "mean_absolute_difference_as_percent_of_the_mean_size": 13.2, "mean_absolute_difference_in_changes_between_members_as_percent_of_their_mean_size": 23.8}}}, {"quantity": "the film's gap, in eV", "methods_and_checks": ["Single points, in VASP unless another code is named, on r²SCAN+rVV10 structures that the learned potential PET-MAD searched, at 0 K with static nuclei. One-shot HSE06 is HSE06's energy and levels on r²SCAN+rVV10's orbitals, without self-consistency. The crystals' ionisation energies in HSE06, one-shot or self-consistent, against 9 from photoemission on oxides and GaN: 7% off on average (our mark is 10%), and 3 are too large in size; the changes between them are 71% off (mark 50%), and 24 of 27 go the right way. This missed our marks. A search with twice the effort, from another seed, found a lower form, by over 0.02 J/m², in 0 of 40 bare films that keep their phase. The largest gain was 0.00 J/m², or 0% of their mean surface energy. The records give the forms so found, but a film with no such start may have missed as much. One-shot gaps are wider than self-consistent ones by 10% in TiO2, 32% in CeO2, and within 5% of them in our other compounds that had both."], "members": [{"member": "monoclinic (P2₁/c), (-101)", "r²SCAN+rVV10": 4.27, "one-shot HSE06": 5.46}, {"member": "monoclinic (P2₁/c), (011)", "r²SCAN+rVV10": 4.18, "one-shot HSE06": 5.37}, {"member": "monoclinic (P2₁/c), (110)", "r²SCAN+rVV10": 4.19, "one-shot HSE06": 5.33}, {"member": "polar orthorhombic (Pca2₁), (011)", "note": "A film that we count as having left this phase is 0.49 J/m² lower in r²SCAN+rVV10. Its faces have over 11 μC/cm² of uncancelled charge. Any faces with which it leaves its phase are passed over, so its faces needn't be those that it has at other thicknesses.", "r²SCAN+rVV10": 2.54, "one-shot HSE06": 3.73}, {"member": "polar orthorhombic (Pca2₁), (101)", "note": "It has left its phase, as it was cut, and its middle fits the polar orthorhombic (Pca2₁) crystal.", "r²SCAN+rVV10": 3.95, "one-shot HSE06": 5.14}, {"member": "polar orthorhombic (Pca2₁), (110)", "r²SCAN+rVV10": 3.98, "one-shot HSE06": 5.17}, {"member": "tetragonal (P4₂/nmc), (100)", "note": "A film that we count as having left this phase is 0.23 J/m² lower in r²SCAN+rVV10. Any faces with which it leaves its phase are passed over, so its faces needn't be those that it has at other thicknesses.", "r²SCAN+rVV10": 3.57, "one-shot HSE06": 4.77}, {"member": "tetragonal (P4₂/nmc), (112)", "note": "A film that we count as having left this phase is 0.12 J/m² lower in r²SCAN+rVV10. Any faces with which it leaves its phase are passed over, so its faces needn't be those that it has at other thicknesses.", "r²SCAN+rVV10": 3.96, "one-shot HSE06": 5.16}], "agreement": {"margin": 0.05, "one-shot HSE06 against r²SCAN+rVV10": {"on_each_member's_sign": {"agree": 8, "disagree": 0}, "on_each_pair's_order": {"agree": 24, "disagree": 0, "too_close_to_tell": 4}, "mean_difference": 1.19, "mean_absolute_difference_as_percent_of_the_mean_size": 31.0, "mean_absolute_difference_in_changes_between_members_as_percent_of_their_mean_size": 3.0}}}, {"quantity": "the crystal's ionisation energy through the film's faces, as their mean, in eV", "methods_and_checks": ["Single points, in VASP unless another code is named, on r²SCAN+rVV10 structures that the learned potential PET-MAD searched, at 0 K with static nuclei. One-shot HSE06 is HSE06's energy and levels on r²SCAN+rVV10's orbitals, without self-consistency. The crystals' ionisation energies in HSE06, one-shot or self-consistent, against 9 from photoemission on oxides and GaN: 7% off on average (our mark is 10%), and 3 are too large in size; the changes between them are 71% off (mark 50%), and 24 of 27 go the right way. This missed our marks. A search with twice the effort, from another seed, found a lower form, by over 0.02 J/m², in 0 of 40 bare films that keep their phase. The largest gain was 0.00 J/m², or 0% of their mean surface energy. The records give the forms so found, but a film with no such start may have missed as much. One-shot gaps are wider than self-consistent ones by 10% in TiO2, 32% in CeO2, and within 5% of them in our other compounds that had both."], "members": [{"member": "monoclinic (P2₁/c), (-101)", "r²SCAN+rVV10": 6.56, "one-shot HSE06": 7.29}, {"member": "monoclinic (P2₁/c), (011)", "r²SCAN+rVV10": 6.28, "one-shot HSE06": 7.01}, {"member": "monoclinic (P2₁/c), (110)", "r²SCAN+rVV10": 6.1, "one-shot HSE06": 6.83}, {"member": "polar orthorhombic (Pca2₁), (011)", "note": "A film that we count as having left this phase is 0.49 J/m² lower in r²SCAN+rVV10. Its faces have over 11 μC/cm² of uncancelled charge. Any faces with which it leaves its phase are passed over, so its faces needn't be those that it has at other thicknesses."}, {"member": "polar orthorhombic (Pca2₁), (101)", "note": "It has left its phase, as it was cut, and its middle fits the polar orthorhombic (Pca2₁) crystal."}, {"member": "polar orthorhombic (Pca2₁), (110)", "r²SCAN+rVV10": 6.11, "one-shot HSE06": 6.85}, {"member": "tetragonal (P4₂/nmc), (100)", "note": "A film that we count as having left this phase is 0.23 J/m² lower in r²SCAN+rVV10. Any faces with which it leaves its phase are passed over, so its faces needn't be those that it has at other thicknesses.", "r²SCAN+rVV10": 7.0, "one-shot HSE06": 7.72}, {"member": "tetragonal (P4₂/nmc), (112)", "note": "A film that we count as having left this phase is 0.12 J/m² lower in r²SCAN+rVV10. Any faces with which it leaves its phase are passed over, so its faces needn't be those that it has at other thicknesses.", "r²SCAN+rVV10": 7.04, "one-shot HSE06": 7.76}], "agreement": {"margin": 0.05, "one-shot HSE06 against r²SCAN+rVV10": {"on_each_member's_sign": {"agree": 6, "disagree": 0}, "on_each_pair's_order": {"agree": 13, "disagree": 0, "too_close_to_tell": 2}, "mean_difference": 0.728, "mean_absolute_difference_as_percent_of_the_mean_size": 11.2, "mean_absolute_difference_in_changes_between_members_as_percent_of_their_mean_size": 1.7}}}, {"quantity": "the mean surface stress, in N/m", "methods_and_checks": ["Single points, in VASP unless another code is named, on r²SCAN+rVV10 structures that the learned potential PET-MAD searched, at 0 K with static nuclei. One-shot HSE06 is HSE06's energy and levels on r²SCAN+rVV10's orbitals, without self-consistency. It hasn't been checked against measurements. A search with twice the effort, from another seed, found a lower form, by over 0.02 J/m², in 0 of 40 bare films that keep their phase. The largest gain was 0.00 J/m², or 0% of their mean surface energy. The records give the forms so found, but a film with no such start may have missed as much."], "members": [{"member": "monoclinic (P2₁/c), (-101)", "r²SCAN+rVV10": -0.94}, {"member": "monoclinic (P2₁/c), (011)", "r²SCAN+rVV10": 0.37}, {"member": "monoclinic (P2₁/c), (110)", "r²SCAN+rVV10": -0.54}, {"member": "polar orthorhombic (Pca2₁), (011)", "note": "A film that we count as having left this phase is 0.49 J/m² lower in r²SCAN+rVV10. Its faces have over 11 μC/cm² of uncancelled charge. Any faces with which it leaves its phase are passed over, so its faces needn't be those that it has at other thicknesses."}, {"member": "polar orthorhombic (Pca2₁), (101)", "note": "It has left its phase, as it was cut, and its middle fits the polar orthorhombic (Pca2₁) crystal."}, {"member": "polar orthorhombic (Pca2₁), (110)", "r²SCAN+rVV10": -0.78}, {"member": "tetragonal (P4₂/nmc), (100)", "note": "A film that we count as having left this phase is 0.23 J/m² lower in r²SCAN+rVV10. Any faces with which it leaves its phase are passed over, so its faces needn't be those that it has at other thicknesses.", "r²SCAN+rVV10": 4.94}, {"member": "tetragonal (P4₂/nmc), (112)", "note": "A film that we count as having left this phase is 0.12 J/m² lower in r²SCAN+rVV10. Any faces with which it leaves its phase are passed over, so its faces needn't be those that it has at other thicknesses.", "r²SCAN+rVV10": 1.57}]}, {"quantity": "the vacuum's level beside the polarisation's negative face, over that beside its positive one, in eV", "methods_and_checks": ["Single points, in VASP unless another code is named, on r²SCAN+rVV10 structures that the learned potential PET-MAD searched, at 0 K with static nuclei. One-shot HSE06 is HSE06's energy and levels on r²SCAN+rVV10's orbitals, without self-consistency. It hasn't been checked against measurements. A search with twice the effort, from another seed, found a lower form, by over 0.02 J/m², in 0 of 40 bare films that keep their phase. The largest gain was 0.00 J/m², or 0% of their mean surface energy. The records give the forms so found, but a film with no such start may have missed as much."], "members": [{"member": "polar orthorhombic (Pca2₁), (011)", "note": "A film that we count as having left this phase is 0.49 J/m² lower in r²SCAN+rVV10. Its faces have over 11 μC/cm² of uncancelled charge. Any faces with which it leaves its phase are passed over, so its faces needn't be those that it has at other thicknesses.", "r²SCAN+rVV10": 1.93, "r²SCAN": 1.92, "PBEsol": 1.73, "LDA": 1.75}, {"member": "polar orthorhombic (Pca2₁), (101)", "note": "It has left its phase, as it was cut, and its middle fits the polar orthorhombic (Pca2₁) crystal.", "r²SCAN+rVV10": 0.0, "r²SCAN": 0.0, "PBEsol": 0.01, "LDA": 0.01}], "agreement": {"margin": 0.05, "all methods": {"on_each_member's_sign": {"agree": 1, "disagree": 0, "too_close_to_tell": 1}, "on_each_pair's_order": {"agree": 1, "disagree": 0}}, "r²SCAN against r²SCAN+rVV10": {"on_each_member's_sign": {"agree": 1, "disagree": 0, "too_close_to_tell": 1}, "on_each_pair's_order": {"agree": 1, "disagree": 0}, "mean_difference": -0.005, "mean_absolute_difference_as_percent_of_the_mean_size": 0.5, "mean_absolute_difference_in_changes_between_members_as_percent_of_their_mean_size": 0.5}, "PBEsol against r²SCAN+rVV10": {"on_each_member's_sign": {"agree": 1, "disagree": 0, "too_close_to_tell": 1}, "on_each_pair's_order": {"agree": 1, "disagree": 0}, "mean_difference": -0.095, "mean_absolute_difference_as_percent_of_the_mean_size": 10.9, "mean_absolute_difference_in_changes_between_members_as_percent_of_their_mean_size": 10.9}, "LDA against r²SCAN+rVV10": {"on_each_member's_sign": {"agree": 1, "disagree": 0, "too_close_to_tell": 1}, "on_each_pair's_order": {"agree": 1, "disagree": 0}, "mean_difference": -0.085, "mean_absolute_difference_as_percent_of_the_mean_size": 9.8, "mean_absolute_difference_in_changes_between_members_as_percent_of_their_mean_size": 9.8}}}, {"quantity": "the polar shift in the film's middle, as a percentage of the crystal's", "methods_and_checks": ["Single points, in VASP unless another code is named, on r²SCAN+rVV10 structures that the learned potential PET-MAD searched, at 0 K with static nuclei. One-shot HSE06 is HSE06's energy and levels on r²SCAN+rVV10's orbitals, without self-consistency. It hasn't been checked against measurements. A search with twice the effort, from another seed, found a lower form, by over 0.02 J/m², in 0 of 40 bare films that keep their phase. The largest gain was 0.00 J/m², or 0% of their mean surface energy. The records give the forms so found, but a film with no such start may have missed as much."], "members": [{"member": "polar orthorhombic (Pca2₁), (011)", "note": "A film that we count as having left this phase is 0.49 J/m² lower in r²SCAN+rVV10. Its faces have over 11 μC/cm² of uncancelled charge. Any faces with which it leaves its phase are passed over, so its faces needn't be those that it has at other thicknesses.", "r²SCAN+rVV10": 59.0}, {"member": "polar orthorhombic (Pca2₁), (101)", "note": "It has left its phase, as it was cut, and its middle fits the polar orthorhombic (Pca2₁) crystal."}, {"member": "polar orthorhombic (Pca2₁), (110)", "r²SCAN+rVV10": 100.0}]}]}